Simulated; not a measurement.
{"material": "A free film of tetragonal (P4₂/nmc) Hf0.5Zr0.5O2 with (100) faces, 8 layers of cations thick, at its crystal's own lattice, with 3 × (NH3 taken up) on each face of the cell", "series": ["A free film of tetragonal (P4₂/nmc) Hf0.5Zr0.5O2 with (100) faces, 8 layers of cations thick, at its crystal's own lattice, with both faces ended alike. What changes is the ending.", "A free film of a compound in the phase tetragonal (P4₂/nmc) with (100) faces, 8 layers of cations thick, at its crystal's own lattice, with 3 × (NH3 taken up) on each face of the cell. What changes is the compound.", "A free film of Hf0.5Zr0.5O2 with faces that come from the fluorite cube's {110}, 8 layers of cations thick, at its crystal's own lattice, with 3 × (NH3 taken up) on each face of the cell. What changes is the phase and its face.", "A free film of tetragonal (P4₂/nmc) Hf0.5Zr0.5O2 with (100) faces, 8 layers of cations thick, at its crystal's own lattice, with n × (NH3 taken up) on each face of the cell. What changes is the number n."], "method": "Plane-wave PAW DFT in VASP 6.6.1, with static nuclei and a 600 eV cutoff, on a neutral periodic film of Hf8Zr8O32H18N6 with 14 Å of vacuum and a dipole correction. It was cut from the crystal's r²SCAN+rVV10 structure (indexed on a cell of 3.580, 3.580 and 5.181 Å at 90.0°, 90.0° and 90.0°), with a face of 5.181 × 7.160 Å at 90.0°. Hf and Zr fill alternate planes, which cross the film. Energies are on a 2×1 k-mesh that is shifted off Γ. Levels are on a 2×2 one with Γ, which can miss a band's edge, and so are HSE06's energies, as differences from r²SCAN+rVV10's. One-shot HSE06 is HSE06's energy and levels on r²SCAN+rVV10's orbitals, without self-consistency. There is no vibrational energy, substrate or electrode. The learned potential PET-MAD, with an electrostatic term of ours, relaxed 820 arrangements of a face on 1 cut of the crystal, with the inside held, and then 48 whole films. It also relaxed 10 starts made from the forms that like films take at another thickness or strain, in a smaller cell or in a like compound, or from its own with Hf and Zr exchanged. With steps from PET-MAD, r²SCAN+rVV10 relaxed 3 structures, and this is the lowest that keeps the phase. The others ended +0.05 and +0.05 eV from it. No larger cell was searched, and no other phase unless this film or a like one fell into it. Every atom was free, with no symmetry. The other functionals' values are single points on that structure and on its crystal's. By our own marks, a film keeps its phase if at most a twentieth of its middle layers' bonds break, as few are new, and as vectors they lie within 0.3 Å of the crystal's on average, and keep 40% of the differences between their lengths. A bond that moves by over 1.2 Å counts as broken.", "known_errors": ["r²SCAN+rVV10's adsorption energies of water, with no vibrations, against 10 heats measured on oxides' powders: 39% off on average (our mark is 25%), and 10 are too large in size; the changes between them are 59% off (mark 50%), and 26 of 33 go the right way. This missed our marks.", "r²SCAN+rVV10's adsorption energies of water and ammonia, with no vibrations, against 6 from thermal desorption off single faces of TiO2 and MgO: 24% off on average (our mark is 25%), and 5 are too large in size; the changes between them are 40% off (mark 50%), and 6 of 6 go the right way. This met our marks.", "r²SCAN+rVV10's surface energies with water, against 7 measured on powders: 62% off on average (our mark is 25%), and 0 are too large in size; the changes between them are 92% off (mark 50%), and 13 of 17 go the right way. This missed our marks.", "The crystals' ionisation energies in HSE06, one-shot or self-consistent, against 9 from photoemission on oxides and GaN: 7% off on average (our mark is 10%), and 3 are too large in size; the changes between them are 71% off (mark 50%), and 24 of 27 go the right way. This missed our marks.", "A search with twice the effort, from another seed, found a lower form, by over 0.02 J/m², in 3 of 34 films with an ending or moved ions that keep their phase. The largest gain was 0.09 J/m², or 8% of their mean surface energy.", "The records give the forms so found, but a film with no such start may have missed as much.", "With hydrogen on the faces, the levels depend on which of several nearly tied arrangements is lowest. In 33 of our first 94 watered films with several forms, those within 0.1 eV of each other differed by over 0.5 eV in the vacuum's step, and by up to 1.9 eV, or 30% of an ionisation energy.", "In PBEsol, Quantum ESPRESSO's energies for each area differ from VASP's by 1.1% on average, in 82 of our bare films.", "On average over the 306 of our bare Hf0.5Zr0.5O2 films that had both, one-shot HSE06 differs from self-consistent HSE06 by 0.2% in the energy for each area, +0.05 eV (+0.6%) in the ionisation energy and +0.13 eV (+2.4%) in the gap."], "doubts": ["Some of these results are doubtful; see the notes after them."], "thickness_at_the_crystal's_density_nm": 1.43, "r²SCAN+rVV10_phase": "Of the 96 bonds that its middle has as cut, it has broken 2, and it has made 0 new. As vectors they lie 0.16 Å from the crystal's, and have 91% of the differences between their lengths. The coordination there is 6.7. So it keeps its phase.", "energies": {"about": "The film's energy over that of its crystal and the gases, for the area of its two faces, so it's their mean. The cell takes up 6 NH3, as free molecules at 0 K.", "surface_energy_J_per_m2": {"r²SCAN+rVV10": 0.35, "r²SCAN": 0.3, "PBEsol": 0.221, "LDA": 0.028, "one-shot HSE06": 0.348, "spread_as_percent_of_the_main_value": 92}, "the_compound's_usual_phase": "monoclinic (P2₁/c)", "the_film's_energy_over_that_phase's_crystal_and_the_gases_meV_per_cation": {"r²SCAN+rVV10": 195.7, "r²SCAN": 200.4, "PBEsol": 170.5, "LDA": 92.6, "one-shot HSE06": 226.3}, "its_own_crystal's_part_of_that_meV_per_cation": {"r²SCAN+rVV10": 94.5, "r²SCAN": 113.7, "PBEsol": 106.7, "LDA": 84.5, "one-shot HSE06": 125.5}, "coverage": "8.09 × (NH3 taken up) per nm²", "energy_of_the_change_from_the_bare_film_eV": {"for": "each (NH3 taken up)", "r²SCAN+rVV10": -1.197, "r²SCAN": -1.039, "PBEsol": -1.026, "LDA": -1.392, "one-shot HSE06": -0.923, "methods_agree_on_the_sign": "yes"}}, "r²SCAN+rVV10_stress": {"about": "The film's stress beyond its crystal's, as the mean of its two faces. It's positive where a face would shrink, and x is along the cell's first axis.", "surface_stress_N_per_m": {"xx": -0.32, "yy": 3.72, "xy": -0.07}}, "levels_eV": {"the_top's_vacuum_over_the_bottom's": {"r²SCAN+rVV10": 0.0, "r²SCAN": 0.0, "PBEsol": 0.0, "LDA": 0.0}, "about_the_edges": "Against the vacuum beside each face. The film's own edges are its last filled and first empty levels, wherever in the film they lie. The crystal's edges are those of the bulk, placed by the mean potential at the middle layers' cations, so they leave out surface states and confinement.", "the_film's_own_edges": {"r²SCAN+rVV10": {"top": {"ionisation_energy": 4.89, "electron_affinity": 0.84}, "bottom": {"ionisation_energy": 4.89, "electron_affinity": 0.84}, "gap": 4.05}, "one-shot HSE06": {"top": {"ionisation_energy": 5.56, "electron_affinity": 0.7}, "bottom": {"ionisation_energy": 5.56, "electron_affinity": 0.7}, "gap": 4.86}}, "the_crystal's_edges": {"r²SCAN+rVV10": {"top": {"ionisation_energy": 5.51, "electron_affinity": 0.7}, "bottom": {"ionisation_energy": 5.51, "electron_affinity": 0.7}, "gap": 4.81}, "one-shot HSE06": {"top": {"ionisation_energy": 6.21, "electron_affinity": 0.2}, "bottom": {"ionisation_energy": 6.21, "electron_affinity": 0.2}, "gap": 6.01}}, "change_in_the_crystal's_ionisation_energy_from_the_bare_film_as_the_faces'_mean": {"r²SCAN+rVV10": -1.72, "one-shot HSE06": -1.72, "methods_agree_on_the_sign": "yes"}}, "r²SCAN+rVV10_structure": {"about": "Coordinations are Hoppe's effective ones, with their weighted bond lengths. An anion's charge is Bader's, with its hydrogens'. A face's anions are those down to 1.2 Å under its outer layer of cations.", "space_group_within_0.05_A": "P-1", "its_cut_leaves_two_like_faces": true, "the_crystal": {"coordination": 6.7, "bond_A": 2.15, "bader_charge_e": 2.68, "anions": ["8 O on 4 cations at 2.22 Å, -1.34 e"]}, "layers_of_cations_from_the_top": {"coordination": [6.3, 7.0, 6.7, 6.7, 6.7, 6.7, 7.0, 6.3], "bond_A": [2.141, 2.163, 2.151, 2.151, 2.151, 2.151, 2.163, 2.141], "bader_charge_e": [2.64, 2.68, 2.68, 2.68, 2.68, 2.68, 2.68, 2.64]}, "spacings_between_them_A": [1.528, 1.976, 1.698, 1.874, 1.698, 1.976, 1.528], "their_changes_from_the_crystal's_percent": [-14.6, 10.4, -5.1, 4.7, -5.1, 10.4, -14.6], "each_face's_anions_and_any_foreign_ones_inside": {"top": ["1 NH2 on 1 cation at 2.16 Å, -0.66 e", "1 NH3 on 0 cations, -0.01 e", "1 NH3 on 1 cation at 2.31 Å, +0.05 e", "3 O on 3 cations at 2.11 Å, -1.32 e", "1 OH on 3 cations at 2.43 Å, -0.72 e"], "bottom": ["1 NH2 on 1 cation at 2.16 Å, -0.66 e", "1 NH3 on 0 cations, -0.01 e", "1 NH3 on 1 cation at 2.31 Å, +0.05 e", "3 O on 3 cations at 2.11 Å, -1.32 e", "1 OH on 3 cations at 2.43 Å, -0.72 e"]}, "cell_A": [[5.181, 0.0, 0.0], [0.0, 7.16, 0.0], [0.0, 0.0, 33.5]], "fractional_positions": {"H": "0.5037 0.4946 0.7918; 0.1717 0.2953 0.7684; 0.8994 0.1798 0.7661; 0.7542 0.4593 0.7631; 0.2291 0.7337 0.7630; 0.9083 0.7391 0.7624; 0.0819 0.9330 0.7527; 0.4903 0.5279 0.7429; 0.6217 0.9802 0.7135; 0.8784 0.7711 0.2865; 0.0099 0.2233 0.2571; 0.4182 0.8180 0.2473; 0.5918 0.0120 0.2376; 0.2710 0.0174 0.2370; 0.7459 0.2918 0.2369; 0.6007 0.5712 0.2339; 0.3282 0.4560 0.2316; 0.9964 0.2567 0.2082", "N": "0.6011 0.5469 0.7680; 0.0461 0.2324 0.7495; 0.0726 0.7903 0.7492; 0.4275 0.9607 0.2508; 0.4539 0.5187 0.2505; 0.8990 0.2043 0.2320", "O": "0.7525 0.9851 0.6930; 0.2935 0.5066 0.6915; 0.8114 0.5079 0.6866; 0.2468 0.9995 0.6812; 0.8194 0.2327 0.6359; 0.3251 0.2707 0.6337; 0.8168 0.7675 0.6334; 0.3214 0.7323 0.6322; 0.2193 0.0048 0.5842; 0.7028 0.4957 0.5833; 0.7178 0.0048 0.5784; 0.1906 0.4977 0.5739; 0.3046 0.7599 0.5282; 0.8007 0.2570 0.5270; 0.7989 0.7445 0.5263; 0.2973 0.2418 0.5258; 0.2031 0.5091 0.4741; 0.7016 0.0067 0.4737; 0.6997 0.4941 0.4731; 0.1959 0.9909 0.4718; 0.3098 0.2532 0.4262; 0.7823 0.7463 0.4216; 0.7976 0.2555 0.4167; 0.2809 0.7462 0.4158; 0.1789 0.0188 0.3678; 0.6835 0.9836 0.3666; 0.1752 0.4803 0.3664; 0.6809 0.5184 0.3641; 0.2534 0.7515 0.3188; 0.6887 0.2431 0.3134; 0.2067 0.2443 0.3085; 0.7478 0.7661 0.3070", "Zr": "0.0639 0.2652 0.6855; 0.5214 0.0040 0.6342; 0.0153 0.7514 0.5782; 0.5011 0.4978 0.5289; 0.9993 0.2531 0.4711; 0.4850 0.9995 0.4218; 0.9788 0.7470 0.3658; 0.4363 0.4857 0.3145", "Hf": "0.0615 0.7425 0.6811; 0.5590 0.5012 0.6411; 0.0051 0.2497 0.5792; 0.5080 0.0036 0.5270; 0.9924 0.7473 0.4729; 0.4952 0.5013 0.4208; 0.9412 0.2498 0.3589; 0.4387 0.0085 0.3189"}}, "notes_on_the_results": {"doubts": ["The bare film that its change counts from is only metastable, 0.30 J/m² over one that has left the phase, in r²SCAN+rVV10.", "Some of its molecules are on no cation, and can turn at little cost, so its levels and the vacuum's step are those of just one of many nearly tied arrangements."]}, "run_times": ["a crystal's r²SCAN+rVV10 relaxation in VASP, with steps from PET-MAD, 6 runs (12 to 24 atoms): 246 to 776 s each on 16 vCPUs (AMD EPYC, Intel Xeon).", "a search of the faces with the learned potential PET-MAD, 5 runs (48 to 72 atoms): 225 to 1,331 s each on 16 vCPUs (AMD EPYC, Intel Xeon).", "a film's r²SCAN+rVV10 relaxation in VASP, with steps from PET-MAD, 9 runs (48 to 72 atoms): 523 to 2,118 s each on 16 vCPUs (AMD EPYC, Intel Xeon).", "relaxations with the learned potential PET-MAD, 5 runs (48 to 72 atoms): 67 to 115 s each on 8 vCPUs (AMD EPYC, Intel Xeon).", "a film's single points in VASP, in r²SCAN+rVV10, r²SCAN, PBEsol and the LDA, with Bader's charges by critic2, 2 runs (48 to 72 atoms): 648 to 969 s each on 16 vCPUs (AMD EPYC).", "a film's one-shot HSE06 single point in VASP, after one in r²SCAN+rVV10, 2 runs (48 to 72 atoms): 612 to 1,174 s each on 16 vCPUs (AMD EPYC, Intel Xeon).", "a crystal's single points in VASP, in r²SCAN+rVV10, r²SCAN, PBEsol and the LDA, with Bader's charges by critic2 (12 atoms): 167 s on 8 vCPUs (AMD EPYC).", "a crystal's one-shot HSE06 single point in VASP, after one in r²SCAN+rVV10, 3 runs (12 atoms): 121 to 210 s each on 8 vCPUs (AMD EPYC, Intel Xeon).", "a crystal's single points in VASP, in r²SCAN+rVV10, r²SCAN, PBEsol and the LDA, with Bader's charges by critic2, 2 runs (12 atoms): 173 to 322 s each on 16 vCPUs (AMD EPYC).", "a film's HSE06 single point in VASP, after one in r²SCAN+rVV10 (48 atoms): 4,348 s on 32 vCPUs (AMD EPYC).", "a crystal's HSE06 single point in VASP, after one in r²SCAN+rVV10 (12 atoms): 1,375 s on 32 vCPUs (AMD EPYC).", "a molecule's r²SCAN+rVV10 relaxation in VASP, and its single points in the other functionals (4 atoms): 344 s on 16 vCPUs (Intel Xeon)."]}